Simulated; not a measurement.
{"formula": "C10H9Cl2HgN3", "space_group": "P-1", "property": "refractive index and optical absorption", "method": {"name": "r²SCAN+rVV10 by independent particles, moved to HSE06's gap, without excitons, local fields, phonons or spin–orbit coupling", "program": "dft", "known_error": "In our tests on three crystals of molecules or rare-gas atoms the refractive index was 6 to 9% too high, partly because their relaxed cells are denser than the measured ones."}, "notes": ["Local fields, which are strong in a molecule or a molecular ion, would lower the index most along its bonds, and can halve the birefringence. If p, d or f levels of Hg form a band edge, spin–orbit coupling mixes them, which can brighten a weak or forbidden transition, though not one that parity forbids, and can shrink the spread between polarisations.", "The onsets rest on HSE06's gap, which is too narrow in such crystals, and leave out excitons, which lower a real edge and so take back much of that error, or reverse it. In our two tests, that gap lay 0.3 and 0.4 eV above the measured edge of absorption.", "Coordinates of k are in the reciprocal axes of the conventional cell.", "The remaining notes are on the crystal's structure and ground state.", "In a crystal of molecules, the gap in r²SCAN+rVV10 was typically 35 to 45% narrower than by G₀W₀ in our tests."], "caution": "The crystal's structure or ground state is in some doubt; see the notes after the results.", "values": {"refractive_index_at_long_wavelengths": 1.9, "electronic_permittivity": 3.6, "refractive_index_at_589_nm": 1.97, "refractive_index_at_589_nm_by_polarisation": {"at 34° from a": 1.69, "at 11° from b": 1.99, "at 34° from c": 2.21}, "birefringence_at_long_wavelengths": 0.433, "birefringence_at_589_nm": 0.519, "abbe_number": 15, "onset_of_direct_absorption_at_1_per_μm_eV": 3.63, "onset_above_band_gap_eV": 0.17, "onset_of_direct_absorption_at_10_per_μm_eV": 3.77, "direct_absorption_at_589_nm_per_μm": 0, "efficiency_of_an_ideal_solar_cell_0.5_μm_thick_by_direct_absorption_percent": 0.7}, "structure": {"cell": {"a": 8.195, "b": 8.3, "c": 9.362, "alpha": 110.51, "beta": 106.98, "gamma": 94.04}, "sites": [["Hg", "2i", 0.2192, 0.1972, 0.0798], ["C", "2i", 0.1256, 0.8106, 0.3761], ["C", "2i", 0.1228, 0.6767, 0.4334], ["C", "2i", 0.1588, 0.7806, 0.2341], ["C", "2i", 0.1522, 0.5179, 0.3427], ["C", "2i", 0.1887, 0.6151, 0.1489], ["C", "2i", 0.2788, 0.4695, 0.9016], ["C", "2i", 0.3288, 0.5191, 0.789], ["C", "2i", 0.3378, 0.1933, 0.7908], ["C", "2i", 0.3828, 0.3996, 0.6764], ["C", "2i", 0.3866, 0.2316, 0.6758], ["N", "2i", 0.1829, 0.4857, 0.2025], ["N", "2i", 0.2242, 0.5954, 0.0094], ["N", "2i", 0.2842, 0.3086, 0.9018], ["H", "2i", 0.1044, 0.9388, 0.4427], ["H", "2i", 0.1013, 0.6966, 0.5466], ["H", "2i", 0.1668, 0.8839, 0.1896], ["H", "2i", 0.1515, 0.4087, 0.3806], ["H", "2i", 0.2134, 0.7034, 0.982], ["H", "2i", 0.3267, 0.6512, 0.7935], ["H", "2i", 0.341, 0.0654, 0.7967], ["H", "2i", 0.4241, 0.437, 0.5906], ["H", "2i", 0.4294, 0.1342, 0.5901], ["Cl", "2i", 0.091, 0.8869, 0.8542], ["Cl", "2i", 0.4458, 0.1653, 0.3008]], "relaxed_in": "r²SCAN+rVV10", "starting_structure": "a measured one from the Crystallography Open Database"}, "ground_state": {"method": "r²SCAN+rVV10", "program": "dft", "energy_above_hull_meV_per_atom": 244, "magnetic_order": "none"}, "notes_on_the_results": {"notes": ["Every transition is moved up by 0.72 eV, which makes the least direct gap 3.63 eV, as in HSE06. The band gap in HSE06 is 3.46 eV, and without phonons nothing is absorbed between the two.", "The transition across r²SCAN+rVV10's least direct gap, at a point near k = (0.3, 0, −0.5), is weak: its Kane energy 2|p|²/m is 0.31 eV, as a mean over polarisations. The first transition at that point whose mean Kane energy is 1 eV or more lies 0.36 eV higher.", "Some polarisation reaches 1 per μm at 3.63 eV, and at 3.73 eV all of them do, a spread of 0.10 eV. The first polarisation lies at 25° from c and the last at 39° from a, 84° apart.", "Up to 11 eV, the mean ε₂, smoothed by 0.1 eV, has 5 peaks, of which the lowest in energy and the most prominent are 3.6 at 4.1 eV, 2.9 at 5.0 eV, 4.2 at 6.6 eV and 2.4 at 10.0 eV.", "The remaining notes are on the crystal's structure and ground state.", "The crystal's relaxation moved far from the starting structure.", "Its volume ends 7% smaller than in the measured structure from which it began. The calculation leaves out thermal and zero-point expansion."]}, "run_times": {"this_property": ["HSE06 single point with band energies (50 atoms, 3×3×3 k-mesh, bands at 8 k-points): 83 s on 32 vCPUs (Intel Xeon).", "r²SCAN+rVV10 single point with independent-particle optics (50 atoms, 36 k-points, 228 bands, k·p interpolation between the k-points): 43 s on 16 vCPUs (Intel Xeon).", "r²SCAN+rVV10 single point with independent-particle optics (50 atoms, 36 k-points, 1 k-point for the optics, 73 empty bands): 46 s on 16 vCPUs (Intel Xeon).", "Together these used 68 vCPU-minutes."]}}